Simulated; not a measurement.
{"subject": "Diffusion of one Co adatom on one layer of pseudomorphic Pd on Cu(100)", "series": ["Adatoms on one layer of pseudomorphic Pd on Cu(100), in which the adatom changes", "Co adatoms on Cu(100), with a pseudomorphic cap beneath them, in which the cap changes"], "substrate": "The cell has Cu₆₄Pd₁₆ and one adatom, in 10.07 × 10.07 Å at 90°, and is 22.6 Å high. It was cut from the fcc crystal (a = 3.561 Å in r²SCAN+rVV10), with close-packed rows along x, and its lowest 32 atoms are held. The added element's arrangement is a chosen model, begun on the sites that continue the metal's own stacking, and wasn't compared with others, such as mixed, clustered or misfitted ones. The clean slab was relaxed in each semilocal method, also from one random shake, after which it distorted by up to 0.44 Å in r²SCAN+rVV10 (which lowers the cell by 1.28 eV). Each method keeps its own lowest structure, and the others' began from r²SCAN+rVV10's. The lowest site's slab was also relaxed without its adatom. It ended under that clean slab, by 0.29 eV in r²SCAN+rVV10 (with atoms moved by up to 1.0 Å), 0.19 eV in PBEsol (with atoms moved by up to 1.0 Å) and 0.25 eV in RPBE (with atoms moved by up to 1.1 Å). So there adsorption energies count from that reconstructed layer, which this cell's size may select, and whose arrangement the site may or may not share. The clean surface's other values, the changes from it and the names of places are of the first structure. No other reconstruction was tried, whatever the real face does.", "method": {"r²SCAN+rVV10": "Plane-wave PAW in the DFT code, with a cutoff of 510 eV (the middle of a smooth one), 3 × 3 k-points centred on Γ, Gaussian smearing of 0.15 eV extrapolated to zero, and a dipole correction. Spin is collinear, with a free moment. Each site and saddle is converged to 0.03 eV/Å on DFT's own forces, and each saddle's DFT curvature along its path is negative or nearly zero, unless a doubt says otherwise. Forces had an SCF tolerance of 1e-6 eV an atom, which is looser than the default. Each energy had the default, and the program's search for lower electronic states.", "PBEsol": "Converged in the same way at its own lattice constant (+0.1%), with a cutoff of 420 eV. Its points began at r²SCAN+rVV10's, and it had no search of its own for other sites or paths.", "RPBE": "Converged in the same way at its own lattice constant (+3.2%), with a cutoff of 420 eV. r²SCAN+rVV10's points didn't give its barriers, so it had a search of its own, from those paths.", "search": "The learned potential PET-OMat-S v1.0.0, corrected to this case's 178 r²SCAN+rVV10 points, proposed the structures. From 10 unlike places it found 14 sites and traced 73 paths between sites, and 6 exchanges with one surface atom, of which DFT followed the lowest if it came within about 0.6 eV of the hops. Every energy here is DFT's, but which sites a saddle joins, and the stability of each point in other directions, rest on that corrected potential.", "left_out": "The energies have no zero-point or thermal part, and no spin–orbit coupling. The cell is neutral, and the surface has no defects but those named."}, "known_errors": ["No measurement on a strained, capped, alloyed or partly covered metal was compared. Against 87 measured barriers on flat faces, mostly of metals, r²SCAN+rVV10's median error is 26% (0.08 eV), more often too high than too low, which misses our mark of 20%. Between cases that share an adatom or a substrate and differ by over 0.1 eV, it has the right order in 169 of 186 pairs, with a mean error of 47% of the mean difference. The measurements have errors too, and those of different laboratories sometimes differ severalfold. On the 67 that all three have, the median errors are 25% in r²SCAN+rVV10, 26% in PBEsol and 19% in RPBE.", "Against 26 measured adsorption energies of metal atoms, nearly all on metals, r²SCAN+rVV10's median error is 26% (0.53 eV; always guessing the measured median gives 15%), and it binds too strongly in 21. That misses our mark of 10%.", "A harder search from other starts, begun on another potential, was made for 24 random cases of this sort. It changed none of 31 barriers by over 0.03 eV, and 2 more had a value in only one of the searches. Rearranged structures are only met by chance, and it met one over 0.1 eV below the usual search's lowest in 1 of those cases. In one its lowest site was 1.6 eV (20%) higher.", "In 15 random cases on flat metals, two more layers with a finer k-mesh and more vacuum changed barriers by a mean of 0.01 eV (2% of their mean size) and at most 0.03 eV, and adsorption energies by a mean of 0.04 eV (1% or less of their mean size) and at most 0.14 eV. In 1 case the larger cell gave no barrier. In one more the two cells' lowest sites were unlike structures, 2.8 eV apart.", "In 11 random cases on flat metals, a wider cell changed barriers by a mean of 0.01 eV (3% of their mean size) and at most 0.07 eV, and adsorption energies by a mean of 0.04 eV (1% of their mean size) and at most 0.11 eV. In one more the two cells' lowest sites were unlike structures, 1.1 eV apart."], "meanings": "An adsorption energy is from the clean slab and the free atom, and is negative where the atom binds. A barrier for hopping is the highest saddle on the lowest route that was found from the adatom's lowest site to a copy of it, less that site's energy. A structure counts as rearranged, and not as a site, if an atom of the slab has left its place, or if the adatom lies over 2 Å below where it would touch the slab from above (by covalent radii).", "doubts": ["Some of these results are doubtful; see the notes after them."], "energies_eV": {"adsorption energy": {"r²SCAN+rVV10": -3.575, "PBEsol": -4.068, "RPBE": -2.926}, "adsorption energy in the rearranged structure": {"r²SCAN+rVV10": -3.575}}, "not_found": ["The barrier for hopping in the easiest direction isn't given in r²SCAN+rVV10 and PBEsol, as r²SCAN+rVV10's lowest route slides a whole endless row of the surface, which only so small a cell allows. That route's top lies 0.57 and 0.62 eV above the site.", "The barrier for hopping in the easiest direction isn't given in RPBE, as RPBE's lowest route slides a whole endless row of the surface, which only so small a cell allows. That route's top lies 0.50 eV above the site.", "The barrier for exchange with a surface atom isn't given in r²SCAN+rVV10 and PBEsol, as r²SCAN+rVV10's lowest route slides a whole endless row of the surface, which only so small a cell allows. That route's top lies 0.45 and 0.45 eV above the site.", "The barrier for exchange with a surface atom isn't given in RPBE, as RPBE's lowest route slides a whole endless row of the surface, which only so small a cell allows. That route's top lies 0.80 eV above the site."], "agreement_between_methods": ["The adsorption energy spans 1.142 eV among these 3 methods, or 32% of their mean size.", "They agree on the sign of each energy that more than one of them gives."], "sites_and_saddles_in_r²SCAN+rVV10": {"lowest site": {"nearest_neighbours_A": "4 Pd at 2.46", "height_over_the_clean_slab's_outermost_atom_A": 1.56, "most_displaced_atom_of_the_slab": "Pd, by 1.02 Å, with its neighbours 2 Pd at 2.52, 1 Cu at 2.55, 1 Cu at 2.56, 2 Pd at 2.70, 2 Pd at 2.71 Å", "adatom's_Bader_charge_e": 0.51, "adatom's_Hirshfeld_moment_muB": 2.49, "cell's_moment_muB": 3.07, "change_in_the_work_function_eV": -0.41, "atoms_around_the_adatom_A": "Co 0.00 0.00 0.00; Pd 1.35 -1.28 -1.61; Pd 1.35 1.28 -1.61; Pd -1.35 1.28 -1.61; Pd -1.35 -1.28 -1.61; Cu 0.05 0.00 -3.50; Pd -3.72 0.00 -1.37"}, "saddle of the hop, whose barrier isn't given": {"energy_over_the_lowest_site_eV": 0.566, "nearest_neighbours_A": "1 Pd at 2.40, 1 Pd at 2.41, 2 Pd at 2.56", "height_over_the_clean_slab's_outermost_atom_A": 1.72, "most_displaced_atom_of_the_slab": "Pd, by 0.78 Å", "adatom's_Bader_charge_e": 0.52, "adatom's_Hirshfeld_moment_muB": 2.52, "cell's_moment_muB": 3.1, "change_in_the_work_function_eV": -0.45, "adatom's_rough_share_of_the_motion_along_the_path": 0.03, "atoms_around_the_adatom_A": "Co 0.00 0.00 0.00; Pd -0.81 1.60 -1.59; Pd 0.76 -1.33 -1.85; Pd 1.74 1.18 -1.47; Pd -1.76 -0.88 -1.64; Cu -0.39 0.11 -3.68; Pd -3.29 1.29 -1.52; Pd 3.27 -1.07 -1.80; Pd -1.36 -3.44 -1.76; Pd 0.70 3.65 -1.82"}, "saddle of the exchange, whose barrier isn't given": {"energy_over_the_lowest_site_eV": 0.445, "nearest_neighbours_A": "2 Pd at 2.44, 2 Pd at 2.49", "height_over_the_clean_slab's_outermost_atom_A": 1.61, "most_displaced_atom_of_the_slab": "Pd, by 0.55 Å", "adatom's_Bader_charge_e": 0.52, "adatom's_Hirshfeld_moment_muB": 2.5, "cell's_moment_muB": 3.09, "change_in_the_work_function_eV": -0.42, "adatom's_rough_share_of_the_motion_along_the_path": 0.0, "atoms_around_the_adatom_A": "Co 0.00 0.00 0.00; Pd 1.47 1.05 -1.64; Pd -1.54 -1.00 -1.61; Pd -1.13 1.56 -1.57; Pd 1.13 -1.51 -1.62; Cu -0.06 -0.02 -3.52; Pd 3.60 -0.51 -1.46; Pd -1.13 -3.49 -1.64; Pd 1.12 3.54 -1.67; Pd -3.71 0.99 -1.67"}, "end of the exchange": {"nearest_neighbours_A": "1 Pd at 2.42, 1 Pd at 2.45, 1 Pd at 2.47, 1 Pd at 2.54, 1 Cu at 2.57, 2 Cu at 2.60, 1 Cu at 2.61, 1 Pd at 2.65", "height_over_the_clean_slab's_outermost_atom_A": -0.12, "most_displaced_atom_of_the_slab": "Pd, by 2.10 Å, with its neighbours 1 Co at 2.45, 1 Pd at 2.61, 1 Pd at 2.62, 1 Pd at 2.71 Å", "place": "in the place of the atom that it pushed out", "adatom's_Bader_charge_e": 0.45, "adatom's_Hirshfeld_moment_muB": 2.15, "cell's_moment_muB": 2.59, "change_in_the_work_function_eV": -0.29, "atoms_around_the_adatom_A": "Co 0.00 0.00 0.00; Pd -0.02 -2.42 0.04; Pd -1.22 1.06 1.85; Pd 0.01 2.47 0.01; Pd 2.54 -0.05 0.02; Cu 1.24 1.22 -1.88; Cu -1.30 1.24 -1.87; Cu 1.25 -1.29 -1.89; Cu -1.29 -1.28 -1.88; Pd -2.64 -0.07 -0.02; Pd 2.64 2.47 0.01; Pd -2.68 2.47 0.05; Cu -0.03 -0.02 -3.66; Pd 2.63 -2.57 0.02; Pd -2.67 -2.58 0.01"}, "other site 1": {"energy_over_the_lowest_site_eV": 0.0, "nearest_neighbours_A": "4 Pd at 2.46", "height_over_the_clean_slab's_outermost_atom_A": 1.56, "most_displaced_atom_of_the_slab": "Pd, by 1.02 Å, with its neighbours 2 Pd at 2.52, 2 Cu at 2.56, 2 Pd at 2.70, 2 Pd at 2.71 Å", "adatom's_Bader_charge_e": 0.51, "adatom's_Hirshfeld_moment_muB": 2.49, "cell's_moment_muB": 3.07, "change_in_the_work_function_eV": -0.41, "atoms_around_the_adatom_A": "Co 0.00 0.00 0.00; Pd 1.35 -1.28 -1.61; Pd 1.35 1.28 -1.61; Pd -1.35 1.28 -1.61; Pd -1.35 -1.28 -1.61; Cu 0.05 0.00 -3.50; Pd -3.72 0.00 -1.36"}, "rearranged structure": {"energy_over_the_lowest_site_eV": 0.0, "nearest_neighbours_A": "4 Pd at 2.46", "height_over_the_clean_slab's_outermost_atom_A": 1.56, "most_displaced_atom_of_the_slab": "Pd, by 1.60 Å, with its neighbours 2 Pd at 2.52, 1 Cu at 2.55, 1 Cu at 2.56, 2 Pd at 2.70, 2 Pd at 2.71 Å", "adatom's_Bader_charge_e": 0.51, "adatom's_Hirshfeld_moment_muB": 2.49, "cell's_moment_muB": 3.07, "change_in_the_work_function_eV": -0.41, "atoms_around_the_adatom_A": "Co 0.00 0.00 0.00; Pd -1.35 -1.28 -1.61; Pd -1.35 1.28 -1.61; Pd 1.35 1.28 -1.61; Pd 1.35 -1.28 -1.61; Cu -0.05 0.00 -3.50; Pd 3.72 0.00 -1.37"}}, "in_the_other_searches": {"RPBE": {"lowest site": {"nearest_neighbours_A": "4 Pd at 2.49", "size_of_the_adatom's_moment_muB": 2.31}, "saddle of the easiest hop": {"nearest_neighbours_A": "1 Pd at 2.43, 1 Pd at 2.44, 1 Pd at 2.57, 1 Pd at 2.58", "size_of_the_adatom's_moment_muB": 2.32}}}, "clean_surface": {"work_function_eV": {"r²SCAN+rVV10": 5.12, "PBEsol": 5.21, "RPBE": 4.9}, "top_layer's_d_band_centre_from_the_Fermi_level_eV": {"r²SCAN+rVV10": {"Pd": -2.25}}}, "free_atom": {"moment_muB": {"r²SCAN+rVV10": 3.0, "PBEsol": 3.0, "RPBE": 3.0}}, "notes_on_the_results": {"doubts": ["r²SCAN+rVV10 converged on a lower minimum than the one given, which the search's last paths don't include, so it may have missed a lower site.", "At the saddle of the hop an atom far from the adatom has moved by 0.5 Å, so its energy probably depends on the cell's size.", "At the saddle of the exchange an atom far from the adatom has moved by 0.5 Å, so its energy probably depends on the cell's size.", "At the end of the exchange an atom far from the adatom has moved by 1.0 Å, so its energy probably depends on the cell's size."]}, "run_times": ["r²SCAN+rVV10 relaxation of a bulk metal in the DFT code (1 atoms): 8 s on 8 vCPUs (AMD EPYC).", "r²SCAN+rVV10 relaxation of a clean slab (80 atoms): 421 s on 16 vCPUs (AMD EPYC).", "search for sites and paths on the learned potential PET-OMat-S v1.0.0 (81 atoms): 196 s on 8 vCPUs (AMD EPYC).", "r²SCAN+rVV10 single points that steer the search in the DFT code, 38 runs (81 atoms): 194 to 2,281 s each on 16 vCPUs (AMD EPYC, AMD EPYC 9755, Intel Xeon, Intel Xeon 6975P-C, Intel Xeon Platinum 8488C).", "search for sites and paths on the learned potential PET-OMat-S v1.0.0, corrected to the DFT points so far (81 atoms): 2,476 s on 8 vCPUs (AMD EPYC).", "search for sites and paths on the learned potential PET-OMat-S v1.0.0, corrected to the DFT points so far, 42 runs (81 atoms): 971 to 3,950 s each on 16 vCPUs (AMD EPYC, Intel Xeon).", "r²SCAN+rVV10 points that settle a minimum, and its search for lower states, in the DFT code, 7 runs (81 atoms): 1,094 to 6,771 s each on 16 vCPUs (AMD EPYC, Intel Xeon, Intel Xeon Platinum 8259CL).", "r²SCAN+rVV10 points that settle a saddle, and its search for lower states, in the DFT code, 12 runs (81 atoms): 894 to 6,092 s each on 16 vCPUs (AMD EPYC, Intel Xeon, Intel Xeon Platinum 8488C).", "r²SCAN+rVV10 single point of a clean slab, with the search for lower states, in the DFT code (80 atoms): 791 s on 16 vCPUs (AMD EPYC).", "r²SCAN+rVV10 states of a free atom in the DFT code (1 atoms): 152 s on 8 vCPUs (AMD EPYC).", "PBEsol relaxation of a bulk metal in the DFT code (1 atoms): 7 s on 8 vCPUs (AMD EPYC).", "PBEsol relaxation of a clean slab, 2 runs (80 atoms): 18 to 252 s each on 16 vCPUs (AMD EPYC).", "PBEsol single point of a clean slab, with the search for lower states, in the DFT code (80 atoms): 348 s on 16 vCPUs (AMD EPYC).", "PBEsol states of a free atom in the DFT code (1 atoms): 26 s on 8 vCPUs (AMD EPYC).", "PBEsol points that settle a minimum, and its search for lower states, in the DFT code (81 atoms): 805 s on 16 vCPUs (Intel Xeon).", "PBEsol points that settle a saddle, and its search for lower states, in the DFT code, 5 runs (81 atoms): 568 to 1,028 s each on 16 vCPUs (AMD EPYC, Intel Xeon).", "RPBE relaxation of a bulk metal in the DFT code (1 atoms): 6 s on 8 vCPUs (AMD EPYC).", "RPBE relaxation of a clean slab, 2 runs (80 atoms): 21 to 238 s each on 16 vCPUs (AMD EPYC).", "RPBE single point of a clean slab, with the search for lower states, in the DFT code (80 atoms): 441 s on 16 vCPUs (Intel Xeon).", "RPBE states of a free atom in the DFT code (1 atoms): 30 s on 8 vCPUs (AMD EPYC).", "RPBE points that settle a minimum, and its search for lower states, in the DFT code, 5 runs (81 atoms): 380 to 1,992 s each on 16 vCPUs (AMD EPYC, Intel Xeon, Intel Xeon 6975P-C, Intel Xeon Platinum 8488C).", "RPBE points that settle a saddle, and its search for lower states, in the DFT code, 9 runs (81 atoms): 399 to 2,448 s each on 16 vCPUs (AMD EPYC, Intel Xeon, Intel Xeon 6975P-C).", "RPBE single points that steer the search in the DFT code, 15 runs (81 atoms): 194 to 1,298 s each on 16 vCPUs (AMD EPYC, AMD EPYC 9755, Intel Xeon, Intel Xeon Platinum 8488C).", "RPBE points that settle a minimum, and its search for lower states, in the DFT code, 14 runs (81 atoms): 37 to 141 s each on one H100.", "RPBE single points that steer the search in the DFT code, 27 runs (81 atoms): 11 to 30 s each on one H100.", "RPBE points that settle a saddle, and its search for lower states, in the DFT code, 16 runs (81 atoms): 42 to 172 s each on one H100.", "r²SCAN+rVV10 single points that steer the search in the DFT code (81 atoms): 27 s on one H100.", "r²SCAN+rVV10 points that settle a minimum, and its search for lower states, in the DFT code, 2 runs (81 atoms): 46 to 188 s each on one H100.", "r²SCAN+rVV10 points that settle a saddle, and its search for lower states, in the DFT code (81 atoms): 83 s on one H100.", "PBEsol points that settle a saddle, and its search for lower states, in the DFT code (81 atoms): 46 s on one H100.", "r²SCAN+rVV10 relaxation of a clean slab (80 atoms): 13 s on one H100.", "r²SCAN+rVV10 single point of a clean slab, with the search for lower states, in the DFT code (80 atoms): 32 s on one H100.", "PBEsol relaxation of a clean slab (80 atoms): 16 s on one H100.", "PBEsol single point of a clean slab, with the search for lower states, in the DFT code (80 atoms): 19 s on one H100.", "RPBE relaxation of a clean slab (80 atoms): 19 s on one H100.", "RPBE single point of a clean slab, with the search for lower states, in the DFT code (80 atoms): 20 s on one H100."]}